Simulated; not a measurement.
{"formula": "Ba2SrIn2Bi4", "space_group": "C2/m", "property": "electric field gradients and quadrupole couplings", "method": {"name": "r²SCAN+rVV10", "program": "dft", "known_error": "In our tests on 74 crystals, 83 quadrupole couplings of various elements lay typically 10% from the measured ones, and within 25% four times in five, though small ones can be far off."}, "notes": ["The gradients are for atoms at rest. Vzz is the tensor's principal value of largest size. A coupling is the size of eQVzz/h, for the isotope's tabulated quadrupole moment Q (Stone, IAEA, INDC(NDS)-0833, 2021, and for Bi arXiv:2503.19488). A site's number counts its element's sites in the structure's order. The gradients are calculated with harder PAW data than usual, which can change the gradients at elements other than Bi by about a tenth.", "Spin–orbit coupling is left out, which can move the gradients at and beside In and Bi. In our tests it moved some heavy elements' by next to nothing, and Bi's in Bi₂Se₃ by over half."], "caution": "Some of these results are doubtful; see the notes after them.", "structure": {"cell": {"a": 17.301, "b": 5.227, "c": 7.636, "beta": 110.44}, "sites": [["Ba", "4i", 0.1333, 0, 0.6023], ["Sr", "2a", 0, 0, 0], ["In", "4i", 0.3359, 0, 0.9975], ["Bi", "4i", 0.2102, 0, 0.209], ["Bi", "4i", 0.4952, 0, 0.7144]], "relaxed_in": "r²SCAN+rVV10", "starting_structure": "a calculated one from the Alexandria database"}, "values": {"sites": {"Ba": {"Vzz_1e21_V_per_m2": 1.51, "asymmetry": 0.23, "isotope": "137Ba", "quadrupole_coupling_size_MHz": 8.61, "highest_NQR_line_MHz": 4.34}, "Sr": {"Vzz_1e21_V_per_m2": 1.91, "asymmetry": 0.96, "isotope": "87Sr", "quadrupole_coupling_size_MHz": 14.1, "highest_NQR_line_MHz": 2.16}, "In": {"Vzz_1e21_V_per_m2": 7.84, "asymmetry": 0.81, "isotope": "115In", "quadrupole_coupling_size_MHz": 146, "highest_NQR_line_MHz": 23.0}, "Bi1": {"Vzz_1e21_V_per_m2": 42.0, "asymmetry": 0.94, "Vzz_axis": "along b", "isotope": "209Bi", "quadrupole_coupling_size_MHz": 428, "highest_NQR_line_MHz": 66.0}, "Bi2": {"Vzz_1e21_V_per_m2": -61.4, "asymmetry": 0.55, "Vzz_axis": "along b", "isotope": "209Bi", "quadrupole_coupling_size_MHz": 626, "highest_NQR_line_MHz": 102}}}, "ground_state": {"method": "r²SCAN+rVV10", "program": "dft", "energy_above_hull_meV_per_atom": 0, "magnetic_order": "none"}, "notes_on_the_results": {"notes": ["By Löwdin's projections, Bi1's p orbital along the axis of Vzz holds 1.04 electrons, and the two across it 1.26 each on average; Bi2's p orbital along the axis of Vzz holds 1.38 electrons, and the two across it 1.10 each on average. These counts move charge from anions to cations, so they compare only between sites with like neighbours, and to about 0.03 electron. In our tests such counts followed large changes of a gradient, but not always those of about 10%.", "At Ba, Sr and In, a coarser mesh of k-points may change the gradient by up to a quarter, or by 0.04 × 10²¹ V/m² where it is small.", "Where the asymmetry is near 1, Vzz's sign and axis say little.", "The remaining notes are on the crystal's structure and ground state.", "Spin–orbit coupling takes the ground state's density of states at the Fermi level from 0.20 to 0.24 per eV per atom."]}, "run_times": {"this_property": ["r²SCAN+rVV10 single point with electric field gradients, 2 runs (9 atoms, 800 eV cutoff): 57 s (576 k-points) and 2.0 min (1,280 k-points) on 16 vCPUs (AMD EPYC).", "r²SCAN+rVV10 single point (9 atoms, 288 k-points): 20 s on 16 vCPUs (AMD EPYC).", "Together these used 53 vCPU-minutes."]}}